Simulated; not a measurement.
{"formula": "Pb2Sb2O7", "space_group": "Ima2", "property": "Seebeck coefficient against doping and temperature", "of": {"carriers": "electrons"}, "method": {"name": "Boltzmann equation at a constant relaxation time, on HSE06's bands with spin–orbit coupling, as our own script fitted them to its levels and r²SCAN's", "program": "The DFT code and BoltzTraP2 26.3.1", "known_error": "In our only tests with gaps over 1 eV in r²SCAN, on three oxides and TiCoSb, whose gaps reach 2.2 eV, it fell short of all 14 measured coefficients, typically by a third."}, "notes": ["BoltzTraP2 interpolated the bands from 148 k-points that symmetry leaves distinct, and misses further points near the edges by about 2 meV.", "Each mass is that of one parabolic band with as many electrons and the same conductivity or Seebeck coefficient.", "The values without an axis are for grains of all orientations side by side.", "While one sign of carrier conducts, the coefficient depends on how the relaxation time changes with energy, and not on its length. The second set of values has scattering in proportion to the density of states, which in doped crystals missed measurements by more, nearly always falling short, and sometimes had the wrong sign.", "The highest power factor is sought among the dopings of 10¹⁷ to 10²¹ per cm³ that give the coefficient the carriers' own sign, and leave the Fermi level within 0.5 eV of the gap.", "Doping only moves the Fermi level in the static crystal's bands, which is crude at 10²¹ per cm³. Phonon drag and polarons are left out, and whether the crystal can be so doped or so heated isn't calculated.", "The remaining notes are on the crystal's structure and ground state.", "The gap in r²SCAN is typically 20 to 30% too narrow, by our tests."], "structure": {"cell": {"a": 10.47, "b": 7.903, "c": 7.505}, "sites": [["Pb", "4a", 0, 0, 0], ["Pb", "4b", 0.25, 0.2072, 0.2797], ["Sb", "4a", 0, 0, 0.5134], ["Sb", "4b", 0.25, 0.7477, 0.2613], ["O", "4b", 0.25, 0.6587, 0.5122], ["O", "8c", 0.0891, 0.2136, 0.5063], ["O", "8c", 0.1159, 0.577, 0.2132], ["O", "8c", 0.1215, 0.572, 0.8142]], "relaxed_in": "r²SCAN", "starting_structure": "a calculated one from the Materials Project"}, "values": {"net_doping_per_cm3": [1e+18, 1e+19, 1e+20, 1e+21], "seebeck_coefficient_microvolt_per_K": {"300 K": [-492, -299, -135, -37], "600 K": [-599, -402, -215, -68], "900 K": [-655, -457, -264, -96]}, "seebeck_coefficient_with_scattering_by_density_of_states_microvolt_per_K": {"300 K": [-406, -217, -80, -30], "600 K": [-522, -326, -151, -51], "900 K": [-588, -392, -205, -68]}, "seebeck_coefficient_by_axis_microvolt_per_K": {"a": {"300 K": [-493, -300, -136, -31], "600 K": [-600, -402, -215, -61], "900 K": [-652, -454, -260, -87]}, "b": {"300 K": [-487, -294, -129, -30], "600 K": [-586, -389, -201, -56], "900 K": [-638, -440, -246, -79]}, "c": {"300 K": [-497, -304, -141, -45], "600 K": [-612, -415, -228, -81], "900 K": [-672, -474, -281, -112]}}, "conductivity_over_relaxation_time_1e18_per_ohm_m_s": {"300 K": [0.038, 0.38, 3.6, 28], "600 K": [0.034, 0.34, 3.3, 27], "900 K": [0.031, 0.31, 3.1, 26]}, "conductivity_over_relaxation_time_by_axis_1e18_per_ohm_m_s": {"a": {"300 K": [0.034, 0.34, 3.2, 25], "600 K": [0.031, 0.31, 3.0, 24], "900 K": [0.028, 0.28, 2.8, 22]}, "b": {"300 K": [0.042, 0.42, 3.9, 23], "600 K": [0.036, 0.35, 3.3, 22], "900 K": [0.03, 0.3, 2.9, 21]}, "c": {"300 K": [0.037, 0.37, 3.6, 35], "600 K": [0.036, 0.36, 3.6, 35], "900 K": [0.035, 0.35, 3.5, 34]}}, "fermi_level_above_the_conduction_band_bottom_eV": {"300 K": [-0.08, -0.01, 0.07, 0.28], "600 K": [-0.22, -0.1, 0.04, 0.28], "900 K": [-0.39, -0.21, -0.02, 0.27]}, "conductivity_mass_in_electron_masses": {"300 K": [0.75, 0.75, 0.79, 1.0], "600 K": [0.82, 0.82, 0.85, 1.0], "900 K": [0.9, 0.9, 0.92, 1.1]}, "seebeck_mass_in_electron_masses": {"300 K": [0.99, 1.0, 1.1, 1.2], "600 K": [1.1, 1.1, 1.2, 1.2], "900 K": [1.2, 1.2, 1.2, 1.1]}, "highest_power_factor_over_relaxation_time_1e10_W_per_m_K2_s": {"300 K": 6.6, "600 K": 18, "900 K": 28}, "doping_at_that_power_factor_per_cm3": {"300 K": 1e+20, "600 K": 3e+20, "900 K": 4e+20}, "seebeck_coefficient_at_that_power_factor_microvolt_per_K": {"300 K": -122, "600 K": -144, "900 K": -155}, "gap_of_these_bands_eV": 3.12}, "ground_state": {"method": "r²SCAN", "program": "dft", "energy_above_hull_meV_per_atom": 4, "magnetic_order": "none"}, "notes_on_the_results": {"notes": ["The bands are r²SCAN's, corrected by a fit to HSE06's own levels at 36 k-points. Near the edges the fit misses a point that is left out of it by about 3 meV, on average.", "The bands have a gap of 3.12 eV, against a gap of 2.36 eV in r²SCAN with spin–orbit coupling.", "Within 0.3 eV of their bottom, the conduction bands have minima at a point near k = (0.02, 0.32, 0) (2 valleys, in one spin–orbit branch) and at a point near k = (0.02, 0.32, 0) (2 valleys, in one spin–orbit branch, 0.04 eV higher). Here k is in the reciprocal axes of the conventional cell. Valleys with a barrier of under 15 meV between them count as one. Where the coupling parts the spins, a valley that is named for a point may lie beside it."]}, "run_times": {"this_property": ["r²SCAN+SOC single point with band energies, 7 runs (22 atoms, 3×3×3 k-mesh): from 17 s (bands at 4 k-points) to 71 s (bands at 53 k-points) on 16 vCPUs (Intel Xeon), summing to 4.2 min.", "Gaussian-process model of a hybrid's correction to the bands, 3 runs: 2 s each on 4 vCPUs (Intel Xeon), summing to 6 s.", "HSE06+SOC single point with band energies, 4 runs (22 atoms, 16 k-points, light settings): from 2.4 min (bands at 9 k-points) to 2.7 min (bands at 6 k-points) on 32 vCPUs (Intel Xeon), summing to 10 min.", "BoltzTraP2, band interpolation and Boltzmann transport (22 atoms, 14 bands, 148 irreducible k-points): 5 s on 4 vCPUs (Intel Xeon).", "BoltzTraP2, band interpolation and search for valleys (22 atoms, 14 bands, 148 irreducible k-points): 3 s on 4 vCPUs (Intel Xeon).", "Together these used 6.6 vCPU-hours."]}}